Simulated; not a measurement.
{"material": "amorphous Nb₀.₇Al₀.₃O₂.₂ on GaN", "family": "amorphous insulators on GaN and silicon carbide", "design": {"channel": "GaN", "host": "Nb", "guest": "Al", "share": 0.3, "nitrogen": 0}, "what": "one periodic stack of amorphous Nb₀.₇Al₀.₃O₂.₂ and GaN(0001), with two interfaces", "formula": "Al10Ga120Nb24H18N120O84", "method": "Quenched from the melt with the learned potential PET-MAD, and partly relaxed in r²SCAN with the channel's inner planes held. The barriers use this stack's line-up, HSE06 edges for the channel, and dielectric-dependent PBE0 edges for the vibrating glass. The channel is two mirrored halves, whose backs are capped with hydrogen and face each other across a gap.", "check_against_measurements": {"summary": "Barriers for holes were compared with 18 photoemission values from three groups, mostly of simple oxides on GaN. A change of insulator within one group's values was 0.63 eV off, against 1.03 eV for predicting no change, but among the metal oxides alone it was hardly better than predicting no change. Barriers for electrons failed the same check (1.6 eV off, no better than no change), and oxynitrides, the interface's own dipole and the other properties are unchecked.", "properties": {"barrier for holes": {"bar": "missed, with an error in a change of 0.63 eV, where 0.5 was allowed and predicting no change gives 1.03", "least_change_taken_as_resolved": "0.65 eV"}}, "failed": {"barrier for electrons": "an error in a change of 1.63 eV, against a bar of 0.50 and 1.60 for predicting no change"}}, "known_limit": "Against 12 measured cases on GaN and SiC, ten of this method's conduction edges were within about 0.8 eV, as often high as low. MgO's was about 3 eV too low, and that of an oxide of Al and Ti 1.5 eV too high. So a change in the barrier for electrons between insulators was no better than predicting none.", "caveats": ["By our own rule, a cell is partly crystallised if its cations' strongest Bragg peak is over half a perfect crystal's. Glassy ones have 0.15 to 0.4 of it, and some lie between.", "The hybrid's gaps of these glasses can miss those of real films by about 2 eV either way. Silica's is 9.9 eV against a measured 8.9 (Afanas'ev and Stesmans, 2000), and MgO's barriers on GaN are 2.3 eV for holes and 0.1 for electrons, against a measured 1.2 and 2.8 (Supardan and colleagues, 2019)."], "quench_ps": 13.8, "partly_crystallised": false, "strongest_bragg_peak_of_the_cations": 0.397, "barriers_ev": {"electrons": 0.802, "holes": 1.842}, "r2scan_gap_at_one_k_point_ev": 1.646, "largest_force_left_ev_angstrom": 0.412, "structure_from_learned_potential": {"lattice_angstrom": [[9.567, 5.524, 0.0], [-9.567, 5.524, 0.0], [0.0, 0.0, 49.401]], "sites_fractional": [["Ga", 0.9932, 0.4989, 0.5688], ["Ga", 0.1615, 0.8395, 0.5718], ["Ga", 0.9979, 0.0018, 0.567], ["Ga", 0.169, 0.341, 0.5697], ["Ga", 0.3364, 0.6688, 0.5687], ["Ga", 0.3332, 0.1693, 0.5655], ["Ga", 0.4986, 0.4977, 0.5688], ["Ga", 0.6652, 0.834, 0.5675], ["Ga", 0.4965, 0.9987, 0.5672], ["Ga", 0.662, 0.3307, 0.5665], ["Ga", 0.8298, 0.6688, 0.5672], ["Ga", 0.8346, 0.1647, 0.5697], ["N", 0.1645, 0.6695, 0.5583], ["N", 0.329, 0.9984, 0.5552], ["N", 0.165, 0.1722, 0.5554], ["N", 0.3333, 0.5013, 0.555], ["N", 0.4986, 0.8338, 0.554], ["N", 0.5003, 0.3355, 0.5534], ["N", 0.6626, 0.6658, 0.5551], ["N", 0.8311, 0.0012, 0.5542], ["N", 0.6678, 0.1654, 0.5559], ["N", 0.8304, 0.501, 0.5546], ["N", 0.9969, 0.8334, 0.5549], ["N", 0.9991, 0.3345, 0.556], ["Ga", 0.1666, 0.6677, 0.517], ["Ga", 0.3322, 0.9988, 0.5157], ["Ga", 0.1661, 0.1681, 0.5157], ["Ga", 0.3333, 0.4999, 0.5158], ["Ga", 0.4999, 0.833, 0.5153], ["Ga", 0.5004, 0.3344, 0.5148], ["Ga", 0.6657, 0.6663, 0.5156], ["Ga", 0.8328, 0.0004, 0.5154], ["Ga", 0.6674, 0.1662, 0.5158], ["Ga", 0.8333, 0.5003, 0.5154], ["Ga", 0.0002, 0.8332, 0.5156], ["Ga", 0.0, 0.3331, 0.5162], ["N", 0.0, 0.5, 0.5024], ["N", 0.1667, 0.8333, 0.5024], ["N", 0.0, 0.0, 0.5024], ["N", 0.1667, 0.3333, 0.5024], ["N", 0.3333, 0.6667, 0.5024], ["N", 0.3333, 0.1667, 0.5024], ["N", 0.5, 0.5, 0.5024], ["N", 0.6667, 0.8333, 0.5024], ["N", 0.5, 0.0, 0.5024], ["N", 0.6667, 0.3333, 0.5024], ["N", 0.8333, 0.6667, 0.5024], ["N", 0.8333, 0.1667, 0.5024], ["Ga", 0.0, 0.5, 0.4628], ["Ga", 0.1667, 0.8333, 0.4628], ["Ga", 0.0, 0.0, 0.4628], ["Ga", 0.1667, 0.3333, 0.4628], ["Ga", 0.3333, 0.6667, 0.4628], ["Ga", 0.3333, 0.1667, 0.4628], ["Ga", 0.5, 0.5, 0.4628], ["Ga", 0.6667, 0.8333, 0.4628], ["Ga", 0.5, 0.0, 0.4628], ["Ga", 0.6667, 0.3333, 0.4628], ["Ga", 0.8333, 0.6667, 0.4628], ["Ga", 0.8333, 0.1667, 0.4628], ["N", 0.1667, 0.6667, 0.4499], ["N", 0.3333, 1.0, 0.4499], ["N", 0.1667, 0.1667, 0.4499], ["N", 0.3333, 0.5, 0.4499], ["N", 0.5, 0.8333, 0.4499], ["N", 0.5, 0.3333, 0.4499], ["N", 0.6667, 0.6667, 0.4499], ["N", 0.8333, 1.0, 0.4499], ["N", 0.6667, 0.1667, 0.4499], ["N", 0.8333, 0.5, 0.4499], ["N", 0.0, 0.8333, 0.4499], ["N", 1.0, 0.3333, 0.4499], ["Ga", 0.1667, 0.6667, 0.4102], ["Ga", 0.3333, 1.0, 0.4102], ["Ga", 0.1667, 0.1667, 0.4102], ["Ga", 0.3333, 0.5, 0.4102], ["Ga", 0.5, 0.8333, 0.4102], ["Ga", 0.5, 0.3333, 0.4102], ["Ga", 0.6667, 0.6667, 0.4102], ["Ga", 0.8333, 1.0, 0.4102], ["Ga", 0.6667, 0.1667, 0.4102], ["Ga", 0.8333, 0.5, 0.4102], ["Ga", 0.0, 0.8333, 0.4102], ["Ga", 1.0, 0.3333, 0.4102], ["N", 0.0, 0.5, 0.3973], ["N", 0.1667, 0.8333, 0.3973], ["N", 0.0, 0.0, 0.3973], ["N", 0.1667, 0.3333, 0.3973], ["N", 0.3333, 0.6667, 0.3973], ["N", 0.3333, 0.1667, 0.3973], ["N", 0.5, 0.5, 0.3973], ["N", 0.6667, 0.8333, 0.3973], ["N", 0.5, 0.0, 0.3973], ["N", 0.6667, 0.3333, 0.3973], ["N", 0.8333, 0.6667, 0.3973], ["N", 0.8333, 0.1667, 0.3973], ["Ga", 0.0, 0.5, 0.3577], ["Ga", 0.1667, 0.8333, 0.3577], ["Ga", 0.0, 0.0, 0.3577], ["Ga", 0.1667, 0.3333, 0.3577], ["Ga", 0.3333, 0.6667, 0.3577], ["Ga", 0.3333, 0.1667, 0.3577], ["Ga", 0.5, 0.5, 0.3577], ["Ga", 0.6667, 0.8333, 0.3577], ["Ga", 0.5, 0.0, 0.3577], ["Ga", 0.6667, 0.3333, 0.3577], ["Ga", 0.8333, 0.6667, 0.3577], ["Ga", 0.8333, 0.1667, 0.3577], ["N", 0.1667, 0.6667, 0.3447], ["N", 0.3333, 1.0, 0.3447], ["N", 0.1667, 0.1667, 0.3447], ["N", 0.3333, 0.5, 0.3447], ["N", 0.5, 0.8333, 0.3447], ["N", 0.5, 0.3333, 0.3447], ["N", 0.6667, 0.6667, 0.3447], ["N", 0.8333, 1.0, 0.3447], ["N", 0.6667, 0.1667, 0.3447], ["N", 0.8333, 0.5, 0.3447], ["N", 0.0, 0.8333, 0.3447], ["N", 1.0, 0.3333, 0.3447], ["H", 0.3333, 1.0, 0.3241], ["H", 0.1667, 0.1667, 0.3241], ["H", 0.3333, 0.5, 0.3241], ["H", 0.5, 0.8333, 0.3241], ["H", 0.6667, 0.6667, 0.3241], ["H", 0.6667, 0.1667, 0.3241], ["H", 0.8333, 0.5, 0.3241], ["H", 0.0, 0.8333, 0.3241], ["H", 1.0, 0.3333, 0.3241], ["Ga", 0.0058, 0.5111, 0.9995], ["Ga", 0.1715, 0.8377, 0.9992], ["Ga", 0.0034, 0.0075, 0.0019], ["Ga", 0.1711, 0.3392, 0.002], ["Ga", 0.3371, 0.6688, 0.003], ["Ga", 0.3291, 0.1642, 0.9987], ["Ga", 0.5021, 0.5058, 0.9993], ["Ga", 0.6704, 0.8378, 0.0017], ["Ga", 0.501, 0.0072, 0.9996], ["Ga", 0.6688, 0.3337, 0.9999], ["Ga", 0.8333, 0.6723, 0.0015], ["Ga", 0.8347, 0.1707, 0.0017], ["N", 0.169, 0.672, 0.0137], ["N", 0.3321, 0.0027, 0.0137], ["N", 0.1699, 0.1718, 0.0143], ["N", 0.338, 0.5025, 0.0147], ["N", 0.504, 0.8401, 0.0127], ["N", 0.4998, 0.3344, 0.0106], ["N", 0.6669, 0.6695, 0.014], ["N", 0.8351, 0.0041, 0.0145], ["N", 0.6694, 0.171, 0.0137], ["N", 0.8358, 0.5044, 0.0129], ["N", 0.0036, 0.8378, 0.0121], ["N", 0.0024, 0.3415, 0.012], ["Ga", 0.1664, 0.6675, 0.0528], ["Ga", 0.3329, 0.0003, 0.0524], ["Ga", 0.1679, 0.1673, 0.053], ["Ga", 0.3345, 0.5001, 0.0533], ["Ga", 0.5009, 0.8351, 0.0525], ["Ga", 0.4994, 0.3331, 0.0515], ["Ga", 0.6662, 0.6665, 0.053], ["Ga", 0.8336, 0.0003, 0.0533], ["Ga", 0.6665, 0.167, 0.0527], ["Ga", 0.8339, 0.5002, 0.0524], ["Ga", 0.0013, 0.834, 0.0523], ["Ga", 0.0005, 0.3349, 0.0524], ["N", 0.0, 0.5, 0.0655], ["N", 0.1667, 0.8333, 0.0655], ["N", 0.0, 0.0, 0.0655], ["N", 0.1667, 0.3333, 0.0655], ["N", 0.3333, 0.6667, 0.0655], ["N", 0.3333, 0.1667, 0.0655], ["N", 0.5, 0.5, 0.0655], ["N", 0.6667, 0.8333, 0.0655], ["N", 0.5, 0.0, 0.0655], ["N", 0.6667, 0.3333, 0.0655], ["N", 0.8333, 0.6667, 0.0655], ["N", 0.8333, 0.1667, 0.0655], ["Ga", 0.0, 0.5, 0.1051], ["Ga", 0.1667, 0.8333, 0.1051], ["Ga", 0.0, 0.0, 0.1051], ["Ga", 0.1667, 0.3333, 0.1051], ["Ga", 0.3333, 0.6667, 0.1051], ["Ga", 0.3333, 0.1667, 0.1051], ["Ga", 0.5, 0.5, 0.1051], ["Ga", 0.6667, 0.8333, 0.1051], ["Ga", 0.5, 0.0, 0.1051], ["Ga", 0.6667, 0.3333, 0.1051], ["Ga", 0.8333, 0.6667, 0.1051], ["Ga", 0.8333, 0.1667, 0.1051], ["N", 0.1667, 0.6667, 0.1181], ["N", 0.3333, 1.0, 0.1181], ["N", 0.1667, 0.1667, 0.1181], ["N", 0.3333, 0.5, 0.1181], ["N", 0.5, 0.8333, 0.1181], ["N", 0.5, 0.3333, 0.1181], ["N", 0.6667, 0.6667, 0.1181], ["N", 0.8333, 1.0, 0.1181], ["N", 0.6667, 0.1667, 0.1181], ["N", 0.8333, 0.5, 0.1181], ["N", 0.0, 0.8333, 0.1181], ["N", 1.0, 0.3333, 0.1181], ["Ga", 0.1667, 0.6667, 0.1577], ["Ga", 0.3333, 1.0, 0.1577], ["Ga", 0.1667, 0.1667, 0.1577], ["Ga", 0.3333, 0.5, 0.1577], ["Ga", 0.5, 0.8333, 0.1577], ["Ga", 0.5, 0.3333, 0.1577], ["Ga", 0.6667, 0.6667, 0.1577], ["Ga", 0.8333, 1.0, 0.1577], ["Ga", 0.6667, 0.1667, 0.1577], ["Ga", 0.8333, 0.5, 0.1577], ["Ga", 0.0, 0.8333, 0.1577], ["Ga", 1.0, 0.3333, 0.1577], ["N", 0.0, 0.5, 0.1707], ["N", 0.1667, 0.8333, 0.1707], ["N", 0.0, 0.0, 0.1707], ["N", 0.1667, 0.3333, 0.1707], ["N", 0.3333, 0.6667, 0.1707], ["N", 0.3333, 0.1667, 0.1707], ["N", 0.5, 0.5, 0.1707], ["N", 0.6667, 0.8333, 0.1707], ["N", 0.5, 0.0, 0.1707], ["N", 0.6667, 0.3333, 0.1707], ["N", 0.8333, 0.6667, 0.1707], ["N", 0.8333, 0.1667, 0.1707], ["Ga", 0.0, 0.5, 0.2103], ["Ga", 0.1667, 0.8333, 0.2103], ["Ga", 0.0, 0.0, 0.2103], ["Ga", 0.1667, 0.3333, 0.2103], ["Ga", 0.3333, 0.6667, 0.2103], ["Ga", 0.3333, 0.1667, 0.2103], ["Ga", 0.5, 0.5, 0.2103], ["Ga", 0.6667, 0.8333, 0.2103], ["Ga", 0.5, 0.0, 0.2103], ["Ga", 0.6667, 0.3333, 0.2103], ["Ga", 0.8333, 0.6667, 0.2103], ["Ga", 0.8333, 0.1667, 0.2103], ["N", 0.1667, 0.6667, 0.2233], ["N", 0.3333, 1.0, 0.2233], ["N", 0.1667, 0.1667, 0.2233], ["N", 0.3333, 0.5, 0.2233], ["N", 0.5, 0.8333, 0.2233], ["N", 0.5, 0.3333, 0.2233], ["N", 0.6667, 0.6667, 0.2233], ["N", 0.8333, 1.0, 0.2233], ["N", 0.6667, 0.1667, 0.2233], ["N", 0.8333, 0.5, 0.2233], ["N", 0.0, 0.8333, 0.2233], ["N", 1.0, 0.3333, 0.2233], ["H", 0.3333, 1.0, 0.2439], ["H", 0.1667, 0.1667, 0.2439], ["H", 0.3333, 0.5, 0.2439], ["H", 0.5, 0.8333, 0.2439], ["H", 0.6667, 0.6667, 0.2439], ["H", 0.6667, 0.1667, 0.2439], ["H", 0.8333, 0.5, 0.2439], ["H", 0.0, 0.8333, 0.2439], ["H", 1.0, 0.3333, 0.2439], ["O", 0.1721, 0.3933, 0.6075], ["O", 0.4881, 0.9724, 0.604], ["O", 0.3701, 0.0896, 0.9146], ["Nb", 0.3284, 0.095, 0.879], ["O", 0.2335, 0.6196, 0.7883], ["Nb", 0.8319, 0.5163, 0.9443], ["O", 0.0112, 0.094, 0.9188], ["O", 0.3521, 0.8351, 0.9251], ["Al", 0.48, 0.9224, 0.8404], ["O", 0.5561, 0.0635, 0.7009], ["O", 0.8097, 0.6619, 0.964], ["O", 0.84, 0.2521, 0.8642], ["Nb", 0.8372, 0.0141, 0.9434], ["O", 0.5065, 0.8496, 0.8734], ["Al", 0.9979, 0.3376, 0.6194], ["O", 0.3751, 0.2678, 0.8642], ["Al", 0.8132, 0.1006, 0.8483], ["O", 0.8304, 0.7193, 0.774], ["Nb", 0.3042, 0.8135, 0.7884], ["O", 0.6454, 0.4252, 0.6514], ["Nb", 0.8642, 0.8692, 0.7514], ["O", 0.9292, 0.5716, 0.6522], ["O", 0.1302, 0.9887, 0.8816], ["O", 0.7952, 0.3515, 0.693], ["O", 0.8091, 0.6421, 0.605], ["O", 0.5096, 0.5454, 0.9625], ["O", 0.6608, 0.9869, 0.8306], ["Nb", 0.7823, 0.4886, 0.6237], ["O", 0.0855, 0.8542, 0.6675], ["O", 0.1962, 0.3376, 0.9653], ["O", 0.6959, 0.1496, 0.7744], ["O", 0.1354, 0.8704, 0.6074], ["O", 0.9399, 0.4521, 0.6057], ["O", 0.8953, 0.1899, 0.8176], ["Nb", 0.426, 0.2896, 0.6327], ["Nb", 0.5189, 0.7638, 0.7469], ["Nb", 0.9435, 0.9367, 0.8911], ["O", 0.0014, 0.6357, 0.7065], ["O", 0.7072, 0.8431, 0.9643], ["O", 0.4518, 0.6005, 0.7603], ["Al", 0.357, 0.5157, 0.6234], ["O", 0.0068, 0.0444, 0.9655], ["O", 0.9851, 0.3574, 0.6543], ["O", 0.2864, 0.3271, 0.9225], ["O", 0.6512, 0.3824, 0.7722], ["O", 0.4632, 0.7349, 0.7093], ["Nb", 0.764, 0.5405, 0.7907], ["Nb", 0.3504, 0.7123, 0.6798], ["O", 0.2791, 0.1216, 0.9618], ["Al", 0.826, 0.9907, 0.6235], ["O", 0.2382, 0.0225, 0.7198], ["Nb", 0.5456, 0.1959, 0.7939], ["O", 0.0885, 0.473, 0.8359], ["O", 0.5958, 0.5043, 0.8686], ["Al", 0.2567, 0.5761, 0.8214], ["Al", 0.2105, 0.6855, 0.9462], ["O", 0.6767, 0.9731, 0.6453], ["O", 0.8847, 0.7488, 0.8785], ["Nb", 0.3298, 0.495, 0.9383], ["O", 0.6293, 0.8657, 0.7809], ["O", 0.3884, 0.8597, 0.6561], ["Nb", 0.4712, 0.4177, 0.8366], ["Nb", 0.4049, 0.0349, 0.7261], ["O", 0.7, 0.5603, 0.9214], ["Nb", 0.1062, 0.828, 0.7026], ["O", 0.4767, 0.1712, 0.6551], ["Nb", 0.5127, 0.859, 0.6277], ["O", 0.9786, 0.0004, 0.6034], ["O", 0.8412, 0.4898, 0.8571], ["O", 0.1726, 0.5624, 0.6857], ["O", 0.9838, 0.8705, 0.7264], ["O", 0.4407, 0.1147, 0.7608], ["O", 0.2245, 0.1223, 0.6454], ["O", 0.3436, 0.7603, 0.8286], ["O", 0.8678, 0.4883, 0.9091], ["O", 0.7145, 0.3595, 0.9629], ["Al", 0.1668, 0.1817, 0.9458], ["O", 0.2848, 0.8366, 0.7062], ["O", 0.3101, 0.6356, 0.9671], ["O", 0.6907, 0.2732, 0.8196], ["O", 0.8123, 0.8395, 0.9206], ["O", 0.918, 0.9549, 0.6494], ["O", 0.2038, 0.8366, 0.9617], ["O", 0.381, 0.6726, 0.6049], ["O", 0.4133, 0.0167, 0.8606], ["O", 0.6774, 0.8572, 0.6042], ["O", 0.6487, 0.3318, 0.6039], ["O", 0.4082, 0.8639, 0.7536], ["O", 0.8284, 0.1453, 0.9646], ["O", 0.4251, 0.651, 0.652], ["Nb", 0.7711, 0.5579, 0.8833], ["Nb", 0.8947, 0.3785, 0.8348], ["O", 0.4412, 0.2729, 0.8119], ["O", 0.3508, 0.3867, 0.648], ["O", 0.0171, 0.5647, 0.9609], ["O", 0.6803, 0.9907, 0.92], ["O", 0.3593, 0.4944, 0.8306], ["Nb", 0.5961, 0.2344, 0.6845], ["Al", 0.6698, 0.6804, 0.9425], ["Al", 0.344, 0.0046, 0.947], ["O", 0.4918, 0.2426, 0.7119], ["O", 0.9049, 0.0348, 0.7709], ["O", 0.4759, 0.4752, 0.6058], ["O", 0.1616, 0.8367, 0.786], ["O", 0.6454, 0.5413, 0.8176], ["O", 0.5129, 0.6744, 0.9218], ["Nb", 0.5089, 0.8384, 0.9094], ["O", 0.871, 0.0041, 0.8667], ["O", 0.4935, 0.0473, 0.965], ["O", 0.4523, 0.0027, 0.8083], ["O", 0.2153, 0.5537, 0.923], ["Nb", 0.0788, 0.9609, 0.6342], ["Nb", 0.971, 0.482, 0.678], ["Nb", 0.759, 0.0501, 0.7909], ["O", 0.7081, 0.8208, 0.7321], ["O", 0.3503, 0.191, 0.6016], ["O", 0.9038, 0.5201, 0.805], ["O", 0.8725, 0.1668, 0.6077]]}, "structure_after_r2scan": {"lattice_angstrom": [[9.567, 5.524, 0.0], [-9.567, 5.524, 0.0], [0.0, 0.0, 49.401]], "sites_fractional": [["Ga", 0.995, 0.4994, 0.5687], ["Ga", 0.1613, 0.8389, 0.5717], ["Ga", 0.9988, 0.0007, 0.5678], ["Ga", 0.1694, 0.3407, 0.5686], ["Ga", 0.3367, 0.668, 0.5679], ["Ga", 0.3359, 0.1694, 0.5667], ["Ga", 0.4971, 0.4956, 0.5683], ["Ga", 0.6657, 0.8338, 0.5681], ["Ga", 0.4959, 0.9973, 0.5666], ["Ga", 0.6654, 0.3299, 0.5649], ["Ga", 0.8309, 0.6671, 0.5667], ["Ga", 0.8341, 0.1633, 0.5684], ["N", 0.1657, 0.6703, 0.558], ["N", 0.3288, 0.9983, 0.5552], ["N", 0.1671, 0.171, 0.556], ["N", 0.3336, 0.501, 0.5542], ["N", 0.5005, 0.8334, 0.554], ["N", 0.5014, 0.3341, 0.5534], ["N", 0.6628, 0.6654, 0.5555], ["N", 0.8323, 0.9992, 0.5544], ["N", 0.6669, 0.1621, 0.555], ["N", 0.8327, 0.5008, 0.5539], ["N", 0.9974, 0.8333, 0.5549], ["N", 0.9989, 0.3338, 0.5554], ["Ga", 0.1666, 0.6679, 0.5169], ["Ga", 0.332, 0.999, 0.5158], ["Ga", 0.1665, 0.1677, 0.516], ["Ga", 0.3333, 0.5, 0.5154], ["Ga", 0.5003, 0.833, 0.5152], ["Ga", 0.5, 0.334, 0.5148], ["Ga", 0.6657, 0.6664, 0.5158], ["Ga", 0.833, 0.9998, 0.5154], ["Ga", 0.6671, 0.1654, 0.5153], ["Ga", 0.8339, 0.5006, 0.515], ["Ga", 0.0002, 0.8334, 0.5157], ["Ga", 1.0, 0.3334, 0.5158], ["N", 0.0, 0.5, 0.5024], ["N", 0.1667, 0.8333, 0.5024], ["N", 0.0, 0.0, 0.5024], ["N", 0.1667, 0.3333, 0.5024], ["N", 0.3333, 0.6667, 0.5024], ["N", 0.3333, 0.1667, 0.5024], ["N", 0.5, 0.5, 0.5024], ["N", 0.6667, 0.8333, 0.5024], ["N", 0.5, 0.0, 0.5024], ["N", 0.6667, 0.3333, 0.5024], ["N", 0.8333, 0.6667, 0.5024], ["N", 0.8333, 0.1667, 0.5024], ["Ga", 0.0, 0.5, 0.4628], ["Ga", 0.1667, 0.8333, 0.4628], ["Ga", 0.0, 0.0, 0.4628], ["Ga", 0.1667, 0.3333, 0.4628], ["Ga", 0.3333, 0.6667, 0.4628], ["Ga", 0.3333, 0.1667, 0.4628], ["Ga", 0.5, 0.5, 0.4628], ["Ga", 0.6667, 0.8333, 0.4628], ["Ga", 0.5, 0.0, 0.4628], ["Ga", 0.6667, 0.3333, 0.4628], ["Ga", 0.8333, 0.6667, 0.4628], ["Ga", 0.8333, 0.1667, 0.4628], ["N", 0.1667, 0.6667, 0.4499], ["N", 0.3333, 1.0, 0.4499], ["N", 0.1667, 0.1667, 0.4499], ["N", 0.3333, 0.5, 0.4499], ["N", 0.5, 0.8333, 0.4499], ["N", 0.5, 0.3333, 0.4499], ["N", 0.6667, 0.6667, 0.4499], ["N", 0.8333, 1.0, 0.4499], ["N", 0.6667, 0.1667, 0.4499], ["N", 0.8333, 0.5, 0.4499], ["N", 0.0, 0.8333, 0.4499], ["N", 1.0, 0.3333, 0.4499], ["Ga", 0.1667, 0.6667, 0.4102], ["Ga", 0.3333, 1.0, 0.4102], ["Ga", 0.1667, 0.1667, 0.4102], ["Ga", 0.3333, 0.5, 0.4102], ["Ga", 0.5, 0.8333, 0.4102], ["Ga", 0.5, 0.3333, 0.4102], ["Ga", 0.6667, 0.6667, 0.4102], ["Ga", 0.8333, 1.0, 0.4102], ["Ga", 0.6667, 0.1667, 0.4102], ["Ga", 0.8333, 0.5, 0.4102], ["Ga", 0.0, 0.8333, 0.4102], ["Ga", 1.0, 0.3333, 0.4102], ["N", 0.0, 0.5, 0.3973], ["N", 0.1667, 0.8333, 0.3973], ["N", 0.0, 0.0, 0.3973], ["N", 0.1667, 0.3333, 0.3973], ["N", 0.3333, 0.6667, 0.3973], ["N", 0.3333, 0.1667, 0.3973], ["N", 0.5, 0.5, 0.3973], ["N", 0.6667, 0.8333, 0.3973], ["N", 0.5, 0.0, 0.3973], ["N", 0.6667, 0.3333, 0.3973], ["N", 0.8333, 0.6667, 0.3973], ["N", 0.8333, 0.1667, 0.3973], ["Ga", 0.0, 0.5, 0.3577], ["Ga", 0.1667, 0.8333, 0.3577], ["Ga", 0.0, 0.0, 0.3577], ["Ga", 0.1667, 0.3333, 0.3577], ["Ga", 0.3333, 0.6667, 0.3577], ["Ga", 0.3333, 0.1667, 0.3577], ["Ga", 0.5, 0.5, 0.3577], ["Ga", 0.6667, 0.8333, 0.3577], ["Ga", 0.5, 0.0, 0.3577], ["Ga", 0.6667, 0.3333, 0.3577], ["Ga", 0.8333, 0.6667, 0.3577], ["Ga", 0.8333, 0.1667, 0.3577], ["N", 0.1667, 0.6667, 0.3447], ["N", 0.3333, 1.0, 0.3447], ["N", 0.1667, 0.1667, 0.3447], ["N", 0.3333, 0.5, 0.3447], ["N", 0.5, 0.8333, 0.3447], ["N", 0.5, 0.3333, 0.3447], ["N", 0.6667, 0.6667, 0.3447], ["N", 0.8333, 1.0, 0.3447], ["N", 0.6667, 0.1667, 0.3447], ["N", 0.8333, 0.5, 0.3447], ["N", 0.0, 0.8333, 0.3447], ["N", 1.0, 0.3333, 0.3447], ["H", 0.3333, 1.0, 0.3241], ["H", 0.1667, 0.1667, 0.3241], ["H", 0.3333, 0.5, 0.3241], ["H", 0.5, 0.8333, 0.3241], ["H", 0.6667, 0.6667, 0.3241], ["H", 0.6667, 0.1667, 0.3241], ["H", 0.8333, 0.5, 0.3241], ["H", 0.0, 0.8333, 0.3241], ["H", 1.0, 0.3333, 0.3241], ["Ga", 0.0039, 0.5063, 0.999], ["Ga", 0.17, 0.8328, 0.999], ["Ga", 0.0017, 0.0024, 0.0014], ["Ga", 0.1695, 0.3342, 0.0019], ["Ga", 0.3355, 0.664, 0.0025], ["Ga", 0.3275, 0.1597, 0.9988], ["Ga", 0.5008, 0.5009, 0.9994], ["Ga", 0.6694, 0.8326, 0.0011], ["Ga", 0.5004, 0.0019, 0.9992], ["Ga", 0.6675, 0.3298, 0.0002], ["Ga", 0.8319, 0.6666, 0.0008], ["Ga", 0.8331, 0.1654, 0.0006], ["N", 0.1675, 0.6673, 0.0134], ["N", 0.3319, 0.9986, 0.0134], ["N", 0.1681, 0.167, 0.0141], ["N", 0.3365, 0.498, 0.0145], ["N", 0.5029, 0.8348, 0.0125], ["N", 0.4985, 0.3301, 0.0109], ["N", 0.6663, 0.6652, 0.0137], ["N", 0.8339, 0.9999, 0.014], ["N", 0.6686, 0.1663, 0.0132], ["N", 0.835, 0.4999, 0.0127], ["N", 0.0019, 0.8329, 0.0119], ["N", 0.0006, 0.3368, 0.0116], ["Ga", 0.1662, 0.667, 0.0527], ["Ga", 0.3329, 0.9998, 0.0524], ["Ga", 0.1675, 0.1666, 0.053], ["Ga", 0.3342, 0.4996, 0.0533], ["Ga", 0.5008, 0.8344, 0.0524], ["Ga", 0.4991, 0.3325, 0.0517], ["Ga", 0.6663, 0.6663, 0.0529], ["Ga", 0.8334, 1.0, 0.053], ["Ga", 0.6666, 0.1663, 0.0526], ["Ga", 0.8338, 0.4999, 0.0524], ["Ga", 0.0009, 0.8333, 0.0522], ["Ga", 0.9999, 0.3342, 0.0522], ["N", 0.0, 0.5, 0.0655], ["N", 0.1667, 0.8333, 0.0655], ["N", 0.0, 0.0, 0.0655], ["N", 0.1667, 0.3333, 0.0655], ["N", 0.3333, 0.6667, 0.0655], ["N", 0.3333, 0.1667, 0.0655], ["N", 0.5, 0.5, 0.0655], ["N", 0.6667, 0.8333, 0.0655], ["N", 0.5, 0.0, 0.0655], ["N", 0.6667, 0.3333, 0.0655], ["N", 0.8333, 0.6667, 0.0655], ["N", 0.8333, 0.1667, 0.0655], ["Ga", 0.0, 0.5, 0.1051], ["Ga", 0.1667, 0.8333, 0.1051], ["Ga", 0.0, 0.0, 0.1051], ["Ga", 0.1667, 0.3333, 0.1051], ["Ga", 0.3333, 0.6667, 0.1051], ["Ga", 0.3333, 0.1667, 0.1051], ["Ga", 0.5, 0.5, 0.1051], ["Ga", 0.6667, 0.8333, 0.1051], ["Ga", 0.5, 0.0, 0.1051], ["Ga", 0.6667, 0.3333, 0.1051], ["Ga", 0.8333, 0.6667, 0.1051], ["Ga", 0.8333, 0.1667, 0.1051], ["N", 0.1667, 0.6667, 0.1181], ["N", 0.3333, 1.0, 0.1181], ["N", 0.1667, 0.1667, 0.1181], ["N", 0.3333, 0.5, 0.1181], ["N", 0.5, 0.8333, 0.1181], ["N", 0.5, 0.3333, 0.1181], ["N", 0.6667, 0.6667, 0.1181], ["N", 0.8333, 1.0, 0.1181], ["N", 0.6667, 0.1667, 0.1181], ["N", 0.8333, 0.5, 0.1181], ["N", 0.0, 0.8333, 0.1181], ["N", 1.0, 0.3333, 0.1181], ["Ga", 0.1667, 0.6667, 0.1577], ["Ga", 0.3333, 1.0, 0.1577], ["Ga", 0.1667, 0.1667, 0.1577], ["Ga", 0.3333, 0.5, 0.1577], ["Ga", 0.5, 0.8333, 0.1577], ["Ga", 0.5, 0.3333, 0.1577], ["Ga", 0.6667, 0.6667, 0.1577], ["Ga", 0.8333, 1.0, 0.1577], ["Ga", 0.6667, 0.1667, 0.1577], ["Ga", 0.8333, 0.5, 0.1577], ["Ga", 0.0, 0.8333, 0.1577], ["Ga", 1.0, 0.3333, 0.1577], ["N", 0.0, 0.5, 0.1707], ["N", 0.1667, 0.8333, 0.1707], ["N", 0.0, 0.0, 0.1707], ["N", 0.1667, 0.3333, 0.1707], ["N", 0.3333, 0.6667, 0.1707], ["N", 0.3333, 0.1667, 0.1707], ["N", 0.5, 0.5, 0.1707], ["N", 0.6667, 0.8333, 0.1707], ["N", 0.5, 0.0, 0.1707], ["N", 0.6667, 0.3333, 0.1707], ["N", 0.8333, 0.6667, 0.1707], ["N", 0.8333, 0.1667, 0.1707], ["Ga", 0.0, 0.5, 0.2103], ["Ga", 0.1667, 0.8333, 0.2103], ["Ga", 0.0, 0.0, 0.2103], ["Ga", 0.1667, 0.3333, 0.2103], ["Ga", 0.3333, 0.6667, 0.2103], ["Ga", 0.3333, 0.1667, 0.2103], ["Ga", 0.5, 0.5, 0.2103], ["Ga", 0.6667, 0.8333, 0.2103], ["Ga", 0.5, 0.0, 0.2103], ["Ga", 0.6667, 0.3333, 0.2103], ["Ga", 0.8333, 0.6667, 0.2103], ["Ga", 0.8333, 0.1667, 0.2103], ["N", 0.1667, 0.6667, 0.2233], ["N", 0.3333, 1.0, 0.2233], ["N", 0.1667, 0.1667, 0.2233], ["N", 0.3333, 0.5, 0.2233], ["N", 0.5, 0.8333, 0.2233], ["N", 0.5, 0.3333, 0.2233], ["N", 0.6667, 0.6667, 0.2233], ["N", 0.8333, 1.0, 0.2233], ["N", 0.6667, 0.1667, 0.2233], ["N", 0.8333, 0.5, 0.2233], ["N", 0.0, 0.8333, 0.2233], ["N", 1.0, 0.3333, 0.2233], ["H", 0.3333, 1.0, 0.2439], ["H", 0.1667, 0.1667, 0.2439], ["H", 0.3333, 0.5, 0.2439], ["H", 0.5, 0.8333, 0.2439], ["H", 0.6667, 0.6667, 0.2439], ["H", 0.6667, 0.1667, 0.2439], ["H", 0.8333, 0.5, 0.2439], ["H", 0.0, 0.8333, 0.2439], ["H", 1.0, 0.3333, 0.2439], ["O", 0.1713, 0.3922, 0.6058], ["O", 0.4787, 0.9604, 0.6032], ["O", 0.3664, 0.0736, 0.9151], ["Nb", 0.3118, 0.0521, 0.8798], ["O", 0.2258, 0.5772, 0.7892], ["Nb", 0.8228, 0.4967, 0.9435], ["O", 0.0012, 0.0717, 0.9175], ["O", 0.3414, 0.8181, 0.9241], ["Al", 0.4607, 0.8756, 0.8426], ["O", 0.5179, 0.9474, 0.7007], ["O", 0.8047, 0.6451, 0.9634], ["O", 0.8098, 0.2105, 0.8632], ["Nb", 0.8339, 0.0, 0.9425], ["O", 0.4929, 0.8117, 0.8752], ["Al", 0.9981, 0.3363, 0.6174], ["O", 0.347, 0.2144, 0.8626], ["Al", 0.795, 0.062, 0.8486], ["O", 0.8119, 0.6354, 0.7745], ["Nb", 0.2949, 0.7707, 0.7896], ["O", 0.6141, 0.4319, 0.6439], ["Nb", 0.8338, 0.7889, 0.7546], ["O", 0.8894, 0.5159, 0.6552], ["O", 0.1149, 0.9377, 0.8839], ["O", 0.7782, 0.2699, 0.6906], ["O", 0.8169, 0.6387, 0.6042], ["O", 0.506, 0.5295, 0.9623], ["O", 0.641, 0.9348, 0.8325], ["Nb", 0.7713, 0.4787, 0.6229], ["O", 0.0549, 0.8185, 0.6675], ["O", 0.1906, 0.3245, 0.9651], ["O", 0.6689, 0.0905, 0.775], ["O", 0.1317, 0.8694, 0.6074], ["O", 0.9523, 0.4606, 0.6055], ["O", 0.8643, 0.1467, 0.8169], ["Nb", 0.4182, 0.2807, 0.6349], ["Nb", 0.4761, 0.6876, 0.747], ["Nb", 0.9307, 0.9019, 0.8909], ["O", 0.9807, 0.5863, 0.7056], ["O", 0.7035, 0.8297, 0.9637], ["O", 0.4018, 0.5214, 0.7588], ["Al", 0.3522, 0.5088, 0.6224], ["O", 0.0054, 0.0305, 0.9646], ["O", 0.9776, 0.3277, 0.6524], ["O", 0.278, 0.3122, 0.9222], ["O", 0.6253, 0.3208, 0.7692], ["O", 0.4278, 0.6651, 0.7097], ["Nb", 0.7437, 0.4558, 0.792], ["Nb", 0.3407, 0.689, 0.6788], ["O", 0.2793, 0.1132, 0.9619], ["Al", 0.8234, 0.9963, 0.6245], ["O", 0.2149, 0.9604, 0.7217], ["Nb", 0.5158, 0.142, 0.7929], ["O", 0.0779, 0.4245, 0.8366], ["O", 0.5819, 0.4412, 0.8681], ["Al", 0.2465, 0.5324, 0.8224], ["Al", 0.2048, 0.6727, 0.9459], ["O", 0.6694, 0.9871, 0.6459], ["O", 0.8558, 0.7141, 0.8767], ["Nb", 0.3237, 0.4797, 0.9386], ["O", 0.5663, 0.8037, 0.7823], ["O", 0.3756, 0.8402, 0.6548], ["Nb", 0.4543, 0.3666, 0.8357], ["Nb", 0.3798, 0.9615, 0.7261], ["O", 0.6979, 0.5428, 0.9205], ["Nb", 0.0759, 0.7803, 0.702], ["O", 0.5066, 0.1658, 0.6555], ["Nb", 0.5068, 0.8525, 0.6272], ["O", 0.979, 0.9988, 0.6043], ["O", 0.8423, 0.4669, 0.854], ["O", 0.1619, 0.5408, 0.6784], ["O", 0.9513, 0.8155, 0.7268], ["O", 0.4125, 0.0479, 0.762], ["O", 0.2276, 0.1009, 0.6472], ["O", 0.3299, 0.714, 0.8302], ["O", 0.8534, 0.4551, 0.9084], ["O", 0.7052, 0.3437, 0.9628], ["Al", 0.1628, 0.1684, 0.9458], ["O", 0.2534, 0.7822, 0.7036], ["O", 0.3072, 0.6258, 0.9666], ["O", 0.6734, 0.2558, 0.8168], ["O", 0.8066, 0.817, 0.9209], ["O", 0.9151, 0.9579, 0.65], ["O", 0.1988, 0.8258, 0.9614], ["O", 0.3823, 0.6698, 0.6039], ["O", 0.3996, 0.9757, 0.8618], ["O", 0.6768, 0.8601, 0.6053], ["O", 0.6706, 0.3226, 0.602], ["O", 0.3691, 0.7984, 0.7514], ["O", 0.8293, 0.1339, 0.9635], ["O", 0.4294, 0.6439, 0.6506], ["Nb", 0.7624, 0.5199, 0.8814], ["Nb", 0.886, 0.3367, 0.8333], ["O", 0.4115, 0.2192, 0.8101], ["O", 0.3286, 0.3705, 0.6468], ["O", 0.0122, 0.5521, 0.9597], ["O", 0.6784, 0.9729, 0.9186], ["O", 0.3496, 0.4509, 0.8302], ["Nb", 0.591, 0.1251, 0.6824], ["Al", 0.6669, 0.6627, 0.9424], ["Al", 0.3405, 0.9926, 0.9476], ["O", 0.4935, 0.1506, 0.7105], ["O", 0.8524, 0.9429, 0.7756], ["O", 0.4627, 0.4622, 0.6045], ["O", 0.1498, 0.7895, 0.7891], ["O", 0.6242, 0.4818, 0.8165], ["O", 0.5097, 0.6569, 0.9221], ["Nb", 0.5011, 0.8183, 0.9111], ["O", 0.8683, 0.9758, 0.8657], ["O", 0.4914, 0.0246, 0.9638], ["O", 0.4402, 0.9578, 0.8103], ["O", 0.2126, 0.5401, 0.9226], ["Nb", 0.0706, 0.949, 0.6353], ["Nb", 0.9502, 0.4318, 0.6783], ["Nb", 0.7144, 0.9799, 0.7929], ["O", 0.6698, 0.733, 0.7376], ["O", 0.368, 0.1863, 0.6028], ["O", 0.9041, 0.4496, 0.7998], ["O", 0.8708, 0.1655, 0.6061]]}, "definitions": "The barrier for holes is the channel's valence edge less the insulator's, and that for electrons is the insulator's conduction edge less the channel's. By our own rule, the glass's valence edge passes over one filled level for every 20 anions, which in oxides usually puts it 0.2 to 0.7 eV under the highest, and with nitrogen can put it further. Its conduction edge passes over up to as many empty levels that are spread over fewer than ten atoms.", "run_times": ["r²SCAN and HSE06 on the channel's crystal (4 atoms): 11 s on 16 vCPUs (Intel Xeon).", "melt, quench and vibrations of the glass with PET-MAD, 6 runs (96 atoms): 1,932 to 2,363 s each on 4 vCPUs (AMD EPYC).", "r²SCAN relaxation of the glass in the DFT code, 6 runs (96 atoms): 235 to 810 s each on 16 vCPUs (AMD EPYC, Intel Xeon).", "levels of the glass in the DFT code, once with HSE06 and twice with dielectric-dependent PBE0, 6 runs (96 atoms): 204 to 432 s each on 16 vCPUs (AMD EPYC, Intel Xeon).", "melt and quench of the insulator on the channel with PET-MAD, 10 runs (286 atoms): 745 to 2,671 s each on 16 vCPUs (AMD EPYC, Intel Xeon).", "r²SCAN relaxation of the stack in the DFT code, 10 runs (376 atoms): 476 to 778 s each on 16 vCPUs (AMD EPYC, Intel Xeon)."]}